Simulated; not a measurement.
{"formula": "NaPrCr2O8", "space_group": "I-4m2", "property": "relaxed structure and formation energy", "method": {"name": "r²SCAN", "program": "our DFT code", "known_error": "On compounds of trivalent lanthanides with 4f in the core in our tests, it missed measured volumes by 1.5% and five formation enthalpies by 0.1 eV per atom on average. Its competing phases and elements may have used any of our builds. Put on one zero, their energies agreed within 0.13 meV per atom in nine of ten, but about one magnetic run in fifty ended in another state."}, "notes": ["A learned potential took the relaxation's first steps, and DFT finished it. No distortion of lower symmetry was looked for, except any that an order of spins or orbitals brings, so the crystal may be unstable against one.", "The hull is built from a list of measured and predicted phases of these elements, in the same method. Most of those were relaxed by a learned potential and then loosely by DFT, which in a few left the potential's cell as it was.", "A label such as Cr1 counts that element's sites, in the structure's order.", "Our list of phases has no other structure of this formula, so none was compared.", "Pr is calculated as trivalent, with its 4f electrons held in the core, so their moment and levels are left out. Its PAW file is pslibrary's, regenerated with an added f projector that was set by agreement with VASP.", "Holding 4f in the core leaves false steps in formation energy from one lanthanide to the next. In our tests against measurement, and relative to La₂O₃, the sesquioxides in plain r²SCAN are bound too weakly by 0.4 eV for each Pr, 0.25 for Nd and 0.1 for Sm, and too strongly by up to 0.1 for Tb to Er and 0.2 for Tm. Gd's and Lu's, with 4f in the valence, are 0.15 and 0.2 too weak on that scale. The steps are smaller in alloys. The energy above the hull mostly cancels these steps. A frozen 4f shell overstates the lanthanides' contraction. In our r²SCAN tests against measured cells, insulators' volumes were typically 2% too large with Pr or Nd and 1 to 2% too small with Dy to Tm, against 0.5% too large with Y, La or Lu. Pr's filled 4f level can really lie above the anions' bands, and narrow the gap greatly. Pr₂O₃'s measured optical gap is 3.9 eV (quoted by Boust et al., arXiv:2110.00400), while in our test HSE06 gave 5.3 with Pr's 4f shell frozen.", "The gap in r²SCAN is usually too narrow, unless a real 4f level lies inside it."], "values": {"formation_energy_eV_per_atom": -2.379, "energy_above_hull_meV_per_atom": 0, "band_gap_eV": 2.55, "gap_is_direct": true, "least_direct_gap_eV": 2.55, "density_g_per_cm3": 3.84, "volume_Å3_per_atom": 14.27, "magnetic_order_without_4f_moments": "none", "dimensions_of_bonding": 3, "is_polar": false, "nearest_neighbours_Å": {"Cr–O": 1.64, "Pr–O": 2.43, "Na–O": 2.45}, "neighbours": {"Na": "8 O (4 at 2.45 and 4 at 2.57 Å) [distorted NaO₈ triangular dodecahedron]", "Pr": "8 O (4 at 2.43 and 4 at 2.52 Å) [distorted PrO₈ triangular dodecahedron]", "Cr1": "4 O at 1.64 Å [CrO₄ tetrahedron]", "Cr2": "4 O at 1.64 Å [CrO₄ tetrahedron, angles 103 to 113°]", "O1": "1 Cr at 1.64 Å, 1 Pr at 2.43 Å and 1 Na at 2.57 Å", "O2": "1 Cr at 1.64 Å, 1 Na at 2.45 Å and 1 Pr at 2.52 Å"}, "shortest_distances_of_other_pairs_Å": {"Na–Cr": 3.18, "Pr–Cr": 3.18, "Na–Pr": 4.0, "Cr–Cr": 4.0}, "lowest_mixture_of_other_formulas": [{"formula": "Pr2Cr3O12", "space_group": "Fddd", "share_of_atoms": 0.708, "formation_energy_eV_per_atom": -2.448, "structure_is_by_analogy": true}, {"formula": "Na2CrO4", "space_group": "Cmcm", "share_of_atoms": 0.292, "formation_energy_eV_per_atom": -2.063, "structure_is_from": "the Materials Project"}], "energy_above_that_mixture_meV_per_atom": -43}, "structure": {"cell": {"a": 7.336, "c": 6.363}, "sites": [["Na", "2a", 0, 0, 0], ["Pr", "2c", 0, 0.5, 0.25], ["Cr", "2b", 0, 0, 0.5], ["Cr", "2d", 0, 0.5, 0.75], ["O", "8i", 0.1796, 0, 0.6527], ["O", "8i", 0.3243, 0, 0.0902]], "relaxed_in": "r²SCAN", "before_relaxation": {"source": "a calculated one from the Alexandria database", "space_group": "I-4m2", "cell": {"a": 7.435, "c": 6.415}, "sites": [["Na", "2a", 0, 0, 0], ["Pr", "2c", 0, 0.5, 0.25], ["Cr", "2b", 0, 0, 0.5], ["Cr", "2d", 0, 0.5, 0.75], ["O", "8i", 0.1809, 0, 0.6531], ["O", "8i", 0.3248, 0, 0.0878]]}}, "notes_on_the_results": {"notes": ["Through its 8 O, Na shares edges with 4 Pr and 2 Cr, and corners with 4 Cr. Through its 8 O, Pr shares edges with 4 Na and 2 Cr, and corners with 4 Cr. Through its 4 O, Cr1 shares edges with 2 Na, and corners with 4 Pr. Through its 4 O, Cr2 shares edges with 2 Pr, and corners with 4 Na.", "The formation energy is relative to bcc Na, double hcp Pr, antiferromagnetic bcc Cr and O₂ molecules.", "The relaxed crystal is itself among the listed phases, one from Alexandria.", "No moments survive from a start with parallel spins.", "The band gap is direct, at Γ."]}, "run_times": {"relaxation_and_ground_state": ["The learned potential PET-OMat, first guess at the structure, which DFT may not use (12 atoms): 8 s on 4 vCPUs (AMD EPYC).", "Our DFT code, r²SCAN single point, 2 runs (12 atoms): 9 s (45 k-points, spin-polarised) and 9 s (6×6×6 k-mesh) on 4 vCPUs (Intel Xeon).", "Our DFT code, r²SCAN relaxation (12 atoms, 45 k-points, 6 steps): 9 s on 4 vCPUs (Intel Xeon).", "Our DFT code, r²SCAN single point with band energies, 2 runs (12 atoms, 45 k-points): 5 s (bands at 3 k-points) and 26 s (bands at 60 k-points) on 4 vCPUs (Intel Xeon).", "Together these used 4.4 vCPU-minutes."]}}